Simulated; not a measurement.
{"formula": "Y6Pt2Te3Se", "space_group": "C2/m", "property": "relaxed structure and formation energy", "method": {"name": "r²SCAN+rVV10", "program": "dft"}, "notes": ["A learned potential took the relaxation's first steps, and DFT finished it. No distortion of lower symmetry was looked for, except any that an order of spins or orbitals brings, so the crystal may be unstable against one.", "The values with spin–orbit coupling rest on a further run, with no atom moved. All the others leave it out.", "The hull is built from a list of measured and predicted phases of these elements, in the same method. Most of those were relaxed by a learned potential and then loosely by DFT, which in a few left the potential's cell as it was.", "In our tests the cohesive energies of 22 transition metals missed by 0.4 eV per atom on average, and a compound carries its elements' errors in proportion.", "The states at the Fermi level are averaged over about 0.1 eV.", "A label such as Y1 counts that element's sites, in the structure's order.", "The formation energy is relative to hcp Y (ferromagnetic in r²SCAN+rVV10, unlike the real metal; the moments lower that metal by about 40 meV per Y atom), fcc Pt, trigonal Te and trigonal Se.", "Our list of phases has no other structure of this formula, so none was compared."], "values": {"formation_energy_eV_per_atom": -1.579, "energy_above_hull_meV_per_atom": 29, "cohesive_energy_eV_per_atom": 5.62, "band_gap_eV": 0.0, "states_at_fermi_level_per_eV_per_atom": 0.5, "unenhanced_sommerfeld_coefficient_mJ_per_K2_per_mol_of_atoms": 1.17, "density_g_per_cm3": 7.12, "volume_Å3_per_atom": 26.93, "magnetic_order": "none", "formation_energy_with_spin_orbit_eV_per_atom": -1.576, "band_gap_with_spin_orbit_eV": 0.0, "states_at_fermi_level_with_spin_orbit_per_eV_per_atom": 0.4, "dimensions_of_bonding": 3, "is_polar": false, "nearest_neighbours_Å": {"Y–Pt": 2.81, "Y–Se": 2.94, "Y–Te": 3.07}, "neighbours": {"Y1": "2 Pt at 2.82 Å, 1 Se at 2.94 Å and 3 Te (1 at 3.07 and 2 at 3.15 Å)", "Y2": "2 Pt at 2.81 and 2.82 Å, 1 Se at 2.96 Å and 3 Te (1 at 3.12 and 2 at 3.19 Å)", "Pt": "6 Y (2 at 2.81 and 4 at 2.82 Å) [octahedron, angles 84 to 92°]", "Te1": "6 Y (2 at 3.07 and 4 at 3.19 Å) [TeY₆ octahedron, angles 81 to 99°]", "Te2": "6 Y (2 at 3.12, 2 at 3.15 and 2 at 3.19 Å) [TeY₆ octahedron, angles 80 to 101°]", "Se": "6 Y (2 at 2.94 and 4 at 2.96 Å) [SeY₆ octahedron, angles 85 to 95°]"}, "shortest_distances_of_other_pairs_Å": {"Y–Y": 3.79}, "lowest_mixture_of_other_formulas": [{"formula": "Y6PtTe5", "space_group": "C2/m", "share_of_atoms": 0.6, "formation_energy_eV_per_atom": -1.583, "structure_is_from": "Alexandria"}, {"formula": "YPt", "space_group": "Pnma", "share_of_atoms": 0.2, "formation_energy_eV_per_atom": -1.322, "structure_is_from": "the Materials Project"}, {"formula": "Y6PtSe5", "space_group": "C2/m", "share_of_atoms": 0.2, "formation_energy_eV_per_atom": -1.968, "structure_is_from": "Alexandria"}], "energy_above_that_mixture_meV_per_atom": 29}, "structure": {"cell": {"a": 7.19, "b": 12.48, "c": 7.589, "beta": 108.34}, "sites": [["Y", "4i", 0.2236, 0, 0.2152], ["Y", "8j", 0.247, 0.326, 0.2169], ["Pt", "4g", 0, 0.1677, 0], ["Te", "2c", 0, 0, 0.5], ["Te", "4h", 0, 0.3391, 0.5], ["Se", "2b", 0, 0.5, 0]], "relaxed_in": "r²SCAN+rVV10", "before_relaxation": {"source": "a calculated one from the Alexandria database", "space_group": "C2/m", "cell": {"a": 7.242, "b": 12.584, "c": 7.631, "beta": 108.43}, "sites": [["Y", "4i", 0.2243, 0, 0.2159], ["Y", "8j", 0.2472, 0.3263, 0.2176], ["Pt", "4g", 0, 0.1679, 0], ["Te", "2c", 0, 0, 0.5], ["Te", "4h", 0, 0.3392, 0.5], ["Se", "2b", 0, 0.5, 0]]}}, "notes_on_the_results": {"notes": ["Through its 3 Te and 1 Se, each Y shares edges with 5 Y, and corners with 10 Y (Y–Se/Te–Y 80 to 180°). That count leaves out Pt.", "No lower state came from starting with parallel or opposed spins."], "on_the_method": {"known_error": "On compounds with a large volume per atom in our tests, it missed measured formation enthalpies by 0.06 eV per atom and volumes by 1.7% on average. Its competing phases and elements may have used any of our builds. Put on one zero, their energies agreed within 0.13 meV per atom in nine of ten, but about one magnetic run in fifty ended in another state."}}, "run_times": {"relaxation_and_ground_state": ["The learned potential PET-MAD, first guess at the structure, which DFT may not use (12 atoms): 9 s on 4 vCPUs (AMD EPYC).", "r²SCAN+rVV10 single point (12 atoms, 30 k-points, spin-polarised): 26 s on 4 vCPUs (AMD EPYC).", "r²SCAN+rVV10 single point, 11 runs: from 7 s (12 atoms, 108 k-points, light settings) to 27 s (24 atoms, 60 k-points, spin-polarised, light settings) on 16 vCPUs, summing to 2.9 min.", "r²SCAN+rVV10 relaxation (12 atoms, 5×5×5 k-mesh, 5 steps): 16 s on 16 vCPUs (AMD EPYC).", "r²SCAN+rVV10 single point with band energies (12 atoms, 160 k-points, bands at 209 k-points): 25 s on 16 vCPUs (AMD EPYC).", "r²SCAN+rVV10 single point with density of states (12 atoms, 4×4×4 k-mesh, 8×8×8 k-mesh for the density of states): 14 s on 16 vCPUs (AMD EPYC).", "r²SCAN+rVV10+SOC single point with density of states (12 atoms, 4×4×4 k-mesh, 8×8×8 k-mesh for the density of states): 45 s on 16 vCPUs (AMD EPYC).", "Together these used 75 vCPU-minutes."]}}